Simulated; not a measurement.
{"material": "amorphous SiO₂/largely crystalline HfO₂ with an oxide layer of 75% Al and 25% W", "family": "dipole layers between amorphous silica and largely crystalline hafnia", "design": {"dopant": "W", "codopant": "Al", "share": 75}, "added_cations_1e14_per_cm2": {"Al": 5.44, "W": 1.81}, "method": "Learned potentials made this structure. NEP89 quenched the two films, and PET-MAD relaxed them, and then, with every mass set to 25 u, melted the middle of the stack at 5000 K, held it at 3200 K for 4.5 ps, cooled it to 1400 K in 9 ps and then to 100 K, and relaxed it. r²SCAN at 500 eV (PAW, Γ point, dipole correction) then relaxed it for up to 12 steps, towards 0.12 eV/Å. Atoms tagged 0 stayed where the potentials put them, and those tagged 2 moved as one body. The undoped stacks' and crystalline oxides' values were calculated beforehand in the DFT code, with the same PAW files. A threshold shift is the vacuum step of a blank, which is the same stack with a layer of HfO₂, less this stack's.", "check_against_measurements": "This method missed its check: for six elements, differences between mean shifts were 0.32 V off, where 0.25 was allowed and predicting no change gives 0.44. That supports a large change's direction, and not its size. The other quantities are unchecked. Measured with Al alone, in other stacks: +40 mV for each 10¹⁴/cm² (Suarez-Segovia et al., IEEE Electron Device Letters), and +0.12 V for 0.56 nm of its oxide (Zheng et al., IEEE Transactions on Electron Devices, 2022). No measured shift was compared for W.", "limits": "There is no silicon channel, gate metal or fixed charge, and the layer was put at the interface by hand. The potentials have no explicit long-range electrostatics. PET-MAD's energies favour large dipoles more than r²SCAN's do, so it probably exaggerates differences between layers. The slab's free faces can set its gap. The melt's height is fixed by an assumed volume for each oxide, which the added thickness mostly repeats.", "note": "This is one small glass. Its step scatters from glass to glass by 0.6 to 1.2 V, depending on the layer, so only the mean of many is a prediction. A state's shares are as the DFT code divides it among the atoms, and another division would give other shares.", "zero_of_the_shifts": "The blank only adds HfO₂ to HfO₂, which should shift nothing, yet its vacuum step lies 0.26 ± 0.05 V from that of the stack with no layer, for an unknown cause. So the zero of these shifts is unsure by about that much, and those from the blank were mostly more negative than the measured ones.", "threshold_shift_of_all_cells_V": {"mean": 0.065, "standard_error": 0.077, "cells": 125, "mean_from_the_stack_with_no_layer": 0.329}, "r2SCAN": {"vacuum_step_hafnia_less_silica_eV": -1.781, "slab_gap_eV": 3.473, "highest_filled_state_shares": {"O": 0.95, "Si": 0.0, "Hf": 0.04, "Al": 0.0, "W": 0.0}, "lowest_empty_state_shares": {"O": 0.37, "Si": 0.0, "Hf": 0.04, "Al": 0.03, "W": 0.56}, "threshold_shift_V": 0.491, "largest_force_left_eV_per_angstrom": 0.091, "dopants": {"Al": {"effective_coordination_number": 4.32, "oxygen_bond_angstrom": 1.804, "share_of_its_oxygens_on_Si": 0.21, "share_of_its_oxygens_on_Hf": 0.71}, "W": {"effective_coordination_number": 4.63, "oxygen_bond_angstrom": 1.845, "share_of_its_oxygens_on_Si": 0.0, "share_of_its_oxygens_on_Hf": 0.64}}, "Si_O_Si_bridges": 45, "oxygens_on_one_Si": 6, "O_O_bonds": 0}, "structure_from_the_learned_potentials": {"cell_angstrom": [10.5, 10.5, 29.0], "elements": "O Si O Si O O O Si Si Si Si O O O O O O O Si O O O O O O O O Si Si O O O Si Si Si Si O O O O O Si O Si Si O O Si O O O Si Si Si O O Si O O O O O O O O O O Si Si O O Si O O O Hf Hf O O O O Hf Hf O O Hf O O O Hf Hf O Hf O O O O O O Hf Hf Hf O Hf Hf O O O O O O O O O Hf Hf Hf O O O O Hf Hf O O O Hf O O Hf O Hf Hf O Hf O O O O Hf O O O O Al O O O O Al O O O O O O Al O O W W Al Al O O Al O", "tags": "00011100100010000111001100100010110000110000111000011111110011111011111012211122112222122111112111222211121111111112222122222211112121212212222211111111111111111111111", "positions_angstrom": [[5.39, 8.342, 5.846], [2.246, 3.444, 5.929], [2.34, 6.485, 7.913], [3.587, 8.952, 10.912], [9.061, 5.302, 10.662], [8.922, 10.423, 12.614], [1.194, 2.421, 5.212], [0.856, 8.887, 6.428], [7.679, 4.657, 10.121], [4.861, 2.137, 6.544], [2.404, 6.354, 6.284], [0.125, 1.775, 7.537], [9.754, 9.236, 10.393], [1.341, 10.381, 5.99], [5.27, 7.155, 8.161], [6.27, 3.005, 6.556], [5.158, 4.375, 8.404], [3.084, 3.802, 9.802], [1.993, 1.069, 11.104], [3.864, 4.945, 12.009], [3.773, 2.955, 5.637], [7.704, 4.504, 8.44], [8.541, 6.358, 14.07], [2.447, 2.451, 11.938], [3.962, 6.274, 5.916], [1.108, 8.76, 8.025], [2.486, 8.081, 10.102], [6.443, 4.4, 7.409], [5.823, 9.786, 6.459], [7.312, 9.922, 5.87], [7.489, 10.482, 10.43], [1.628, 7.661, 5.689], [9.761, 7.457, 14.234], [6.377, 2.67, 11.651], [0.986, 2.712, 8.517], [5.941, 8.342, 9.017], [6.418, 5.698, 6.416], [5.719, 9.681, 8.088], [3.241, 0.054, 10.815], [0.922, 0.112, 11.906], [4.353, 1.982, 8.095], [0.433, 1.247, 6.033], [5.031, 0.62, 5.986], [8.786, 10.09, 6.423], [10.153, 9.573, 11.967], [5.072, 8.615, 10.32], [3.758, 8.456, 12.414], [1.553, 7.498, 8.927], [9.752, 8.802, 6.16], [9.444, 0.815, 5.571], [1.853, 4.984, 5.594], [2.673, 3.997, 11.363], [0.111, 5.143, 10.213], [5.484, 5.246, 12.231], [5.187, 2.58, 10.538], [2.171, 7.334, 16.894], [7.389, 10.434, 12.065], [7.647, 3.158, 10.764], [0.121, 3.906, 9.164], [8.699, 10.322, 8.038], [7.55, 8.198, 9.231], [6.384, 5.475, 10.837], [5.908, 5.827, 18.32], [0.401, 6.593, 9.57], [1.425, 1.655, 9.696], [2.088, 3.343, 7.528], [1.24, 4.795, 11.363], [8.441, 9.572, 9.474], [4.449, 3.16, 9.21], [6.043, 3.816, 12.775], [6.623, 1.309, 12.459], [5.295, 6.881, 6.559], [8.723, 7.532, 19.686], [7.741, 0.612, 23.784], [7.413, 9.362, 21.971], [7.16, 4.139, 18.383], [7.165, 7.512, 18.244], [2.621, 4.69, 16.242], [10.182, 0.617, 23.733], [4.884, 9.368, 21.775], [4.835, 9.2, 14.814], [8.789, 5.12, 15.637], [1.05, 4.112, 22.26], [2.49, 4.11, 23.786], [4.931, 7.616, 23.733], [8.886, 5.862, 23.36], [7.13, 0.335, 16.244], [7.741, 4.112, 23.788], [2.163, 2.362, 21.972], [10.011, 2.444, 19.637], [7.305, 0.708, 18.42], [8.652, 4.095, 19.751], [2.952, 2.813, 16.17], [5.664, 9.81, 18.09], [2.491, 0.611, 23.786], [0.147, 6.4, 15.227], [8.454, 5.777, 17.766], [3.634, 0.27, 19.744], [7.413, 2.363, 21.972], [3.635, 5.861, 23.361], [3.636, 9.36, 23.36], [6.3, 4.113, 22.261], [3.569, 4.119, 19.611], [9.901, 5.759, 19.655], [9.848, 9.266, 19.672], [2.163, 9.362, 21.971], [8.953, 3.122, 15.08], [6.024, 2.362, 18.152], [8.847, 0.628, 19.742], [0.64, 4.081, 20.158], [3.302, 2.019, 17.95], [6.057, 3.995, 20.126], [8.422, 9.341, 17.943], [8.614, 2.468, 17.812], [4.58, 2.408, 19.642], [1.05, 0.612, 22.26], [8.887, 2.362, 23.361], [10.182, 4.117, 23.73], [10.136, 2.369, 21.776], [0.702, 7.609, 20.213], [7.741, 7.612, 23.785], [1.051, 7.612, 22.258], [8.886, 9.362, 23.36], [2.49, 7.61, 23.784], [10.135, 9.371, 21.774], [10.134, 5.871, 21.774], [4.481, 5.846, 19.741], [6.137, 0.599, 20.156], [0.86, 0.669, 20.147], [5.145, 0.143, 16.157], [2.163, 5.86, 21.971], [2.067, 0.428, 18.527], [6.3, 7.612, 22.26], [3.312, 7.349, 19.335], [6.3, 0.611, 22.259], [0.94, 9.22, 18.351], [7.413, 5.861, 21.974], [10.182, 7.617, 23.73], [6.798, 7.621, 16.292], [3.636, 2.361, 23.362], [4.885, 2.368, 21.777], [4.931, 4.116, 23.732], [4.932, 0.613, 23.732], [4.884, 5.87, 21.776], [8.541, 9.751, 16.174], [10.452, 4.258, 16.657], [3.218, 9.871, 16.785], [0.723, 6.114, 18.23], [2.074, 8.445, 14.457], [5.26, 8.329, 13.226], [9.696, 0.605, 16.148], [4.466, 1.818, 15.417], [5.938, 7.914, 19.974], [0.656, 1.957, 17.976], [6.807, 4.867, 15.861], [4.281, 6.803, 15.445], [5.046, 9.58, 19.858], [6.639, 9.178, 12.687], [5.704, 6.483, 13.355], [3.195, 8.261, 15.705], [10.106, 2.345, 16.257], [1.192, 5.675, 16.552], [6.003, 6.351, 15.334], [10.304, 8.167, 12.83], [9.282, 8.652, 15.161], [1.702, 7.552, 18.688], [1.221, 2.186, 15.399]]}, "structure_after_r2SCAN": {"cell_angstrom": [10.5, 10.5, 29.0], "elements": "O Si O Si O O O Si Si Si Si O O O O O O O Si O O O O O O O O Si Si O O O Si Si Si Si O O O O O Si O Si Si O O Si O O O Si Si Si O O Si O O O O O O O O O O Si Si O O Si O O O Hf Hf O O O O Hf Hf O O Hf O O O Hf Hf O Hf O O O O O O Hf Hf Hf O Hf Hf O O O O O O O O O Hf Hf Hf O O O O Hf Hf O O O Hf O O Hf O Hf Hf O Hf O O O O Hf O O O O Al O O O O Al O O O O O O Al O O W W Al Al O O Al O", "tags": "00011100100010000111001100100010110000110000111000011111110011111011111012211122112222122111112111222211121111111112222122222211112121212212222211111111111111111111111", "positions_angstrom": [[5.39, 8.342, 5.846], [2.246, 3.444, 5.929], [2.34, 6.485, 7.913], [3.588, 8.953, 10.888], [9.055, 5.292, 10.662], [8.907, 10.506, 12.528], [1.194, 2.421, 5.212], [0.856, 8.887, 6.428], [7.68, 4.651, 10.106], [4.861, 2.137, 6.544], [2.404, 6.354, 6.284], [0.125, 1.775, 7.537], [9.764, 9.355, 10.29], [1.341, 10.381, 5.99], [5.27, 7.155, 8.161], [6.27, 3.005, 6.556], [5.158, 4.375, 8.404], [3.073, 3.821, 9.779], [2.018, 1.095, 11.093], [3.844, 4.955, 11.98], [3.773, 2.955, 5.637], [7.704, 4.504, 8.44], [8.388, 6.432, 13.683], [2.455, 2.477, 11.931], [3.962, 6.274, 5.916], [1.108, 8.76, 8.025], [2.49, 8.106, 10.073], [6.443, 4.4, 7.409], [5.823, 9.786, 6.459], [7.312, 9.922, 5.87], [7.427, 10.491, 10.394], [1.628, 7.661, 5.689], [9.599, 7.52, 13.918], [6.354, 2.683, 11.632], [0.986, 2.712, 8.517], [5.941, 8.342, 9.017], [6.418, 5.698, 6.416], [5.719, 9.681, 8.088], [3.258, 0.06, 10.854], [0.912, 0.181, 11.876], [4.353, 1.982, 8.095], [0.433, 1.247, 6.033], [5.031, 0.62, 5.986], [8.786, 10.09, 6.423], [10.134, 9.673, 11.852], [5.083, 8.636, 10.317], [3.754, 8.35, 12.345], [1.553, 7.498, 8.927], [9.752, 8.802, 6.16], [9.444, 0.815, 5.571], [1.853, 4.984, 5.594], [2.659, 4.014, 11.333], [0.101, 5.146, 10.207], [5.462, 5.255, 12.152], [5.157, 2.588, 10.533], [1.919, 7.471, 16.463], [7.36, 10.466, 12.023], [7.632, 3.156, 10.752], [0.121, 3.906, 9.164], [8.699, 10.322, 8.038], [7.548, 8.197, 9.234], [6.373, 5.478, 10.776], [5.58, 6.035, 17.8], [0.399, 6.599, 9.577], [1.474, 1.664, 9.675], [2.088, 3.343, 7.528], [1.222, 4.797, 11.359], [8.402, 9.595, 9.447], [4.436, 3.166, 9.198], [6.027, 3.847, 12.734], [6.584, 1.323, 12.442], [5.295, 6.881, 6.559], [8.393, 7.722, 19.237], [7.373, 0.784, 23.267], [7.045, 9.534, 21.453], [6.823, 4.301, 17.832], [6.86, 7.722, 17.83], [2.404, 4.817, 15.766], [9.814, 0.789, 23.216], [4.516, 9.541, 21.257], [4.628, 9.384, 14.568], [8.581, 5.239, 15.252], [0.683, 4.284, 21.742], [2.122, 4.283, 23.268], [4.563, 7.789, 23.215], [8.519, 6.034, 22.842], [6.806, 0.437, 15.782], [7.373, 4.284, 23.271], [1.796, 2.534, 21.454], [9.684, 2.614, 19.116], [7.013, 0.865, 17.945], [8.309, 4.23, 19.222], [2.636, 2.938, 15.592], [5.392, 9.891, 17.646], [2.123, 0.783, 23.268], [-0.026, 6.454, 14.853], [8.193, 5.963, 17.36], [3.318, 0.45, 19.227], [7.045, 2.536, 21.455], [3.268, 6.034, 22.843], [3.268, 9.533, 22.842], [5.933, 4.286, 21.743], [3.218, 4.271, 19.032], [9.552, 5.911, 19.136], [9.551, 9.447, 19.166], [1.795, 9.534, 21.454], [8.688, 3.282, 14.587], [5.693, 2.486, 17.621], [8.52, 0.805, 19.267], [0.296, 4.236, 19.639], [3.02, 2.128, 17.358], [5.688, 4.174, 19.581], [8.132, 9.516, 17.483], [8.3, 2.598, 17.295], [4.245, 2.572, 19.11], [0.682, 0.784, 21.743], [8.519, 2.535, 22.844], [9.814, 4.29, 23.212], [9.768, 2.541, 21.258], [0.367, 7.787, 19.703], [7.374, 7.784, 23.268], [0.683, 7.784, 21.74], [8.518, 9.534, 22.843], [2.123, 7.783, 23.266], [9.767, 9.544, 21.256], [9.766, 6.043, 21.257], [4.144, 5.986, 19.221], [5.802, 0.774, 19.648], [0.527, 0.816, 19.629], [4.815, 0.411, 15.79], [1.795, 6.033, 21.454], [1.75, 0.568, 18.01], [5.932, 7.784, 21.742], [3.007, 7.536, 18.886], [5.932, 0.784, 21.742], [0.639, 9.364, 17.841], [7.046, 6.034, 21.456], [9.814, 7.789, 23.213], [6.605, 7.732, 15.842], [3.268, 2.533, 22.844], [4.518, 2.54, 21.26], [4.563, 4.288, 23.215], [4.564, 0.786, 23.214], [4.516, 6.043, 21.258], [8.209, 9.834, 15.692], [10.19, 4.347, 16.254], [2.9, 10.04, 16.372], [0.466, 6.236, 17.788], [1.836, 8.639, 14.061], [5.256, 8.344, 13.161], [9.343, 0.719, 15.603], [4.16, 2.001, 14.834], [5.61, 8.065, 19.523], [0.339, 2.059, 17.452], [6.583, 4.9, 15.643], [4.052, 6.962, 15.096], [4.71, 9.74, 19.371], [6.656, 9.201, 12.686], [5.667, 6.494, 13.245], [2.95, 8.428, 15.308], [9.796, 2.433, 15.751], [0.976, 5.754, 16.153], [5.724, 6.376, 15.149], [10.228, 8.208, 12.577], [9.11, 8.678, 14.885], [1.399, 7.71, 18.216], [0.89, 2.304, 14.854]]}, "run_times": ["melt and quench of 2 cells with the learned potential PET-MAD, 64 runs (167 atoms): 2,477 to 5,431 s each on 4 vCPUs (AMD EPYC, Intel Xeon).", "r²SCAN relaxation, 128 runs (167 atoms): 90 to 1,024 s each on 16 vCPUs (AMD EPYC, Intel Xeon).", "HSE06 single point, 4 runs (167 atoms): 403 to 511 s each on 16 vCPUs (AMD EPYC)."]}